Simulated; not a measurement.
{"material": "amorphous SiO₂/largely crystalline HfO₂ with an oxide layer of Mo", "family": "dipole layers between amorphous silica and largely crystalline hafnia", "design": {"dopant": "Mo", "codopant": null, "share": 50}, "added_cations_1e14_per_cm2": {"Mo": 7.26}, "method": "Learned potentials made this structure. NEP89 quenched the two films, and PET-MAD relaxed them, and then, with every mass set to 25 u, melted the middle of the stack at 5000 K, held it at 3200 K for 4.5 ps, cooled it to 1400 K in 9 ps and then to 100 K, and relaxed it. r²SCAN at 500 eV (PAW, Γ point, dipole correction) then relaxed it for up to 12 steps, towards 0.12 eV/Å. Atoms tagged 0 stayed where the potentials put them, and those tagged 2 moved as one body. The undoped stacks' and crystalline oxides' values were calculated beforehand in the DFT code, with the same PAW files. A threshold shift is the vacuum step of a blank, which is the same stack with a layer of HfO₂, less this stack's.", "check_against_measurements": "This method missed its check: for six elements, differences between mean shifts were 0.32 V off, where 0.25 was allowed and predicting no change gives 0.44. That supports a large change's direction, and not its size. The other quantities are unchecked. No measured shift was compared for Mo.", "limits": "There is no silicon channel, gate metal or fixed charge, and the layer was put at the interface by hand. The potentials have no explicit long-range electrostatics. PET-MAD's energies favour large dipoles more than r²SCAN's do, so it probably exaggerates differences between layers. The slab's free faces can set its gap. The melt's height is fixed by an assumed volume for each oxide, which the added thickness mostly repeats.", "note": "This is one small glass. Its step scatters from glass to glass by 0.6 to 1.2 V, depending on the layer, so only the mean of many is a prediction. A state's shares are as the DFT code divides it among the atoms, and another division would give other shares.", "zero_of_the_shifts": "The blank only adds HfO₂ to HfO₂, which should shift nothing, yet its vacuum step lies 0.26 ± 0.05 V from that of the stack with no layer, for an unknown cause. So the zero of these shifts is unsure by about that much, and those from the blank were mostly more negative than the measured ones. This layer's mean shift is negative from the blank and positive from the stack with no layer, so the calculation doesn't show which way it moves a threshold.", "threshold_shift_of_all_cells_V": {"mean": -0.252, "standard_error": 0.083, "cells": 124, "mean_from_the_stack_with_no_layer": 0.008}, "r2SCAN": {"vacuum_step_hafnia_less_silica_eV": -1.008, "slab_gap_eV": 2.068, "highest_filled_state_shares": {"Si": 0.0, "O": 0.95, "Hf": 0.04, "Mo": 0.0}, "lowest_empty_state_shares": {"Si": 0.0, "O": 0.41, "Hf": 0.01, "Mo": 0.57}, "threshold_shift_V": -0.824, "largest_force_left_eV_per_angstrom": 0.08, "dopants": {"Mo": {"effective_coordination_number": 4.31, "oxygen_bond_angstrom": 1.817, "share_of_its_oxygens_on_Si": 0.09, "share_of_its_oxygens_on_Hf": 0.56}}, "Si_O_Si_bridges": 46, "oxygens_on_one_Si": 4, "O_O_bonds": 0}, "structure_from_the_learned_potentials": {"cell_angstrom": [10.5, 10.5, 31.0], "elements": "Si O O O O Si O Si O O O O O O O O Si O O O O Si Si O Si Si Si Si O O O O O O O O O Si O O O Si Si O O O Si O Si Si Si Si O O Si O O O O O O O Si Si O O Si Si O Si O O Hf O O O Hf O O Hf O Hf Hf Hf O O O Hf Hf Hf O O O O O O O O O O O Hf O Hf Hf O O O Hf Hf O Hf O Hf O O O O O Hf Hf O O O O O Hf O O O O Hf Hf O Hf O O O O O O O Hf Hf Mo O O O Mo O O O Mo O O Mo O O O O O O O O O O Mo Mo Mo Mo O O O O O O", "tags": "11111001100110100000000001110111011111111100100110011011011010110000000121211111112121121212121212212222112111111121222221222111221221112222122211111111111111111111111111111111", "positions_angstrom": [[1.584, 9.441, 11.525], [6.095, 3.708, 11.465], [8.141, 10.15, 12.899], [2.108, 7.861, 11.437], [4.14, 0.34, 10.398], [8.188, 0.898, 6.93], [1.486, 5.811, 5.282], [3.55, 1.085, 11.72], [10.47, 6.394, 11.649], [5.612, 6.841, 7.278], [10.018, 4.666, 8.541], [9.206, 1.582, 11.64], [9.69, 5.386, 14.006], [2.063, 1.444, 7.902], [8.736, 9.059, 10.525], [3.98, 1.221, 5.953], [5.26, 0.381, 6.524], [0.76, 6.857, 7.597], [5.217, 0.581, 8.124], [10.128, 4.132, 6.034], [8.543, 2.496, 7.257], [6.962, 6.324, 8.077], [1.515, 7.2, 6.191], [6.756, 0.891, 6.118], [4.861, 9.972, 9.232], [1.535, 6.321, 11.306], [9.664, 2.604, 10.494], [8.522, 1.21, 13.05], [9.312, 0.175, 5.956], [2.613, 2.408, 11.449], [8.072, 5.326, 11.853], [2.144, 5.051, 12.185], [3.102, 7.544, 6.404], [0.138, 9.386, 12.25], [4.754, 1.706, 12.634], [2.624, 10.391, 12.378], [6.243, 9.397, 9.86], [0.424, 2.1, 14.782], [1.452, 10.241, 10.094], [10.352, 1.725, 9.314], [6.696, 5.482, 9.496], [5.868, 2.882, 12.86], [1.259, 4.335, 5.995], [4.125, 8.691, 8.539], [1.693, 5.827, 9.78], [7.865, 5.227, 7.211], [2.407, 1.551, 6.271], [8.661, 7.658, 12.87], [9.219, 6.159, 12.629], [0.943, 5.465, 8.418], [9.067, 4.085, 7.29], [7.731, 9.159, 9.262], [10.179, 5.401, 17.191], [0.387, 9.993, 7.821], [9.048, 9.051, 12.126], [9.622, 1.353, 14.214], [1.448, 0.438, 5.575], [7.24, 2.151, 13.334], [1.119, 2.952, 13.571], [7.754, 7.709, 8.509], [8.318, 3.413, 10.051], [8.077, 10.421, 8.276], [7.284, 4.516, 10.684], [1.587, 3.492, 12.108], [0.643, 8.482, 5.638], [5.111, 9.277, 6.199], [0.287, 9.986, 6.197], [4.492, 8.036, 7.082], [2.027, 2.975, 5.538], [0.948, 0.635, 8.822], [1.867, 4.512, 7.498], [0.282, 3.579, 11.14], [8.442, 9.724, 24.18], [5.798, 4.563, 19.794], [4.562, 9.717, 25.666], [5.824, 2.767, 21.777], [10.078, 2.479, 18.085], [8.278, 0.917, 20.364], [0.932, 7.998, 19.994], [0.53, 6.212, 19.028], [5.945, 1.065, 19.875], [4.97, 7.867, 21.684], [0.608, 0.963, 25.277], [2.319, 9.412, 20.318], [7.327, 0.975, 23.897], [8.242, 4.528, 20.386], [8.734, 6.325, 22.08], [5.859, 0.97, 25.29], [4.254, 5.928, 18.752], [3.2, 6.208, 24.186], [8.986, 6.75, 19.584], [1.753, 9.71, 25.704], [3.653, 6.23, 22.138], [4.562, 6.212, 25.668], [0.582, 5.948, 21.088], [1.754, 6.208, 25.705], [2.235, 9.972, 18.317], [7.007, 6.224, 25.718], [1.757, 2.709, 25.704], [8.793, 9.172, 19.61], [4.612, 4.468, 23.703], [0.61, 7.961, 25.281], [4.608, 0.965, 23.705], [0.609, 4.46, 25.28], [1.978, 2.762, 20.257], [8.017, 8.348, 16.963], [4.565, 2.72, 25.66], [2.632, 9.138, 15.912], [7.242, 2.69, 20.286], [9.837, 8.046, 21.364], [1.529, 1.111, 15.453], [4.674, 1.045, 21.525], [7.285, 4.203, 16.121], [9.925, 4.456, 21.615], [9.855, 0.975, 23.693], [5.97, 9.862, 21.645], [9.859, 7.969, 23.698], [4.612, 7.96, 23.708], [9.812, 9.724, 25.651], [5.859, 4.47, 25.292], [8.445, 6.224, 24.186], [1.965, 2.216, 17.964], [7.33, 7.972, 23.9], [7.008, 2.721, 25.712], [7.005, 9.722, 25.71], [0.729, 9.843, 21.552], [4.591, 4.46, 21.578], [8.696, 9.678, 22.058], [2.081, 0.96, 23.889], [9.813, 6.218, 25.659], [8.254, 2.751, 18.504], [8.443, 2.725, 24.182], [3.198, 9.711, 24.187], [3.532, 9.544, 21.989], [9.978, 0.977, 21.559], [5.769, 9.472, 15.846], [9.857, 4.472, 23.697], [2.086, 7.959, 23.896], [7.33, 4.477, 23.902], [2.082, 4.46, 23.891], [0.398, 4.056, 19.369], [9.815, 2.72, 25.653], [5.861, 7.968, 25.295], [3.198, 2.712, 24.182], [2.483, 0.745, 17.06], [9.895, 0.462, 17.414], [4.126, 0.969, 16.834], [2.352, 6.333, 17.91], [6.135, 8.332, 16.994], [3.241, 4.49, 19.912], [0.308, 1.492, 19.75], [0.249, 8.017, 17.628], [5.874, 4.954, 15.634], [8.616, 2.684, 21.999], [6.302, 6.7, 15.677], [7.217, 9.865, 20.16], [4.737, 4.825, 17.012], [4.434, 7.59, 17.334], [6.932, 7.967, 20.782], [10.346, 3.089, 15.969], [3.336, 2.801, 21.989], [5.452, 3.98, 14.04], [3.626, 6.74, 15.004], [3.91, 7.732, 19.966], [0.693, 2.822, 21.819], [6.376, 6.607, 18.66], [9.659, 9.213, 16.941], [0.332, 5.176, 15.556], [2.65, 7.439, 16.197], [7.288, 6.122, 20.176], [3.029, 0.957, 20.304], [0.981, 6.916, 15.423], [10.038, 9.225, 15.308], [6.29, 9.37, 18.591], [6.099, 6.023, 21.687], [1.906, 4.563, 15.579]]}, "structure_after_r2SCAN": {"cell_angstrom": [10.5, 10.5, 31.0], "elements": "Si O O O O Si O Si O O O O O O O O Si O O O O Si Si O Si Si Si Si O O O O O O O O O Si O O O Si Si O O O Si O Si Si Si Si O O Si O O O O O O O Si Si O O Si Si O Si O O Hf O O O Hf O O Hf O Hf Hf Hf O O O Hf Hf Hf O O O O O O O O O O O Hf O Hf Hf O O O Hf Hf O Hf O Hf O O O O O Hf Hf O O O O O Hf O O O O Hf Hf O Hf O O O O O O O Hf Hf Mo O O O Mo O O O Mo O O Mo O O O O O O O O O O Mo Mo Mo Mo O O O O O O", "tags": "11111001100110100000000001110111011111111100100110011011011010110000000121211111112121121212121212212222112111111121222221222111221221112222122211111111111111111111111111111111", "positions_angstrom": [[1.533, 9.455, 11.523], [6.022, 3.645, 11.308], [8.06, 10.143, 12.82], [2.058, 7.88, 11.436], [4.102, 0.324, 10.378], [8.188, 0.898, 6.93], [1.486, 5.811, 5.282], [3.47, 1.096, 11.658], [10.396, 6.419, 11.459], [5.612, 6.841, 7.278], [10.018, 4.666, 8.541], [9.107, 1.584, 11.528], [9.677, 5.329, 13.769], [2.063, 1.444, 7.902], [8.748, 9.065, 10.485], [3.98, 1.221, 5.953], [5.26, 0.381, 6.524], [0.76, 6.857, 7.597], [5.217, 0.581, 8.124], [10.128, 4.132, 6.034], [8.543, 2.496, 7.257], [6.962, 6.324, 8.077], [1.515, 7.2, 6.191], [6.756, 0.891, 6.118], [4.861, 9.972, 9.232], [1.489, 6.35, 11.248], [9.6, 2.604, 10.397], [8.414, 1.211, 12.929], [9.312, 0.175, 5.956], [2.541, 2.416, 11.314], [7.993, 5.299, 11.745], [2.055, 5.069, 12.13], [3.102, 7.544, 6.404], [0.086, 9.412, 12.232], [4.641, 1.738, 12.585], [2.562, 10.423, 12.36], [6.242, 9.404, 9.86], [0.344, 2.117, 14.585], [1.432, 10.251, 10.092], [10.328, 1.719, 9.254], [6.622, 5.48, 9.449], [5.78, 2.886, 12.73], [1.259, 4.335, 5.995], [4.125, 8.691, 8.539], [1.739, 5.839, 9.745], [7.865, 5.227, 7.211], [2.407, 1.551, 6.271], [8.609, 7.635, 12.777], [9.16, 6.151, 12.455], [0.943, 5.465, 8.418], [9.067, 4.085, 7.29], [7.724, 9.161, 9.249], [10.146, 5.545, 16.85], [0.387, 9.993, 7.821], [9.008, 9.05, 12.087], [9.51, 1.4, 14.083], [1.448, 0.438, 5.575], [7.135, 2.147, 13.216], [1.047, 2.977, 13.41], [7.754, 7.709, 8.509], [8.261, 3.408, 9.928], [8.077, 10.421, 8.276], [7.214, 4.48, 10.583], [1.525, 3.513, 11.965], [0.643, 8.482, 5.638], [5.111, 9.277, 6.199], [0.287, 9.986, 6.197], [4.492, 8.036, 7.082], [2.027, 2.975, 5.538], [0.948, 0.635, 8.822], [1.867, 4.512, 7.498], [0.208, 3.6, 11.027], [8.383, 9.867, 23.785], [5.759, 4.75, 19.422], [4.502, 9.86, 25.272], [5.768, 2.903, 21.366], [10.025, 2.539, 17.77], [8.244, 1.056, 19.985], [0.89, 8.12, 19.631], [0.5, 6.336, 18.66], [5.911, 1.158, 19.494], [4.94, 8.008, 21.31], [0.548, 1.106, 24.882], [2.26, 9.547, 19.963], [7.268, 1.118, 23.502], [8.187, 4.653, 19.985], [8.656, 6.46, 21.669], [5.8, 1.113, 24.896], [4.22, 6.089, 18.395], [3.14, 6.351, 23.791], [8.968, 6.877, 19.214], [1.694, 9.853, 25.31], [3.601, 6.376, 21.735], [4.503, 6.355, 25.273], [0.533, 6.064, 20.714], [1.695, 6.351, 25.31], [2.28, 10.038, 17.955], [6.948, 6.367, 25.324], [1.698, 2.852, 25.309], [8.746, 9.31, 19.205], [4.553, 4.611, 23.308], [0.551, 8.104, 24.887], [4.549, 1.108, 23.31], [0.55, 4.604, 24.886], [1.953, 2.903, 19.888], [7.997, 8.392, 16.589], [4.506, 2.863, 25.265], [2.634, 9.216, 15.519], [7.19, 2.814, 19.893], [9.776, 8.162, 20.954], [1.454, 1.102, 15.179], [4.632, 1.174, 21.141], [7.255, 4.296, 15.877], [9.867, 4.579, 21.231], [9.796, 1.118, 23.298], [5.943, 10.004, 21.301], [9.8, 8.112, 23.303], [4.553, 8.103, 23.313], [9.753, 9.867, 25.256], [5.799, 4.613, 24.898], [8.386, 6.367, 23.791], [1.98, 2.294, 17.622], [7.271, 8.115, 23.506], [6.948, 2.864, 25.318], [6.945, 9.864, 25.315], [0.668, 9.971, 21.189], [4.539, 4.611, 21.198], [8.621, 9.805, 21.64], [2.022, 1.103, 23.494], [9.754, 6.361, 25.264], [8.203, 2.851, 18.128], [8.384, 2.868, 23.787], [3.139, 9.854, 23.793], [3.493, 9.677, 21.602], [9.935, 1.105, 21.188], [5.781, 9.578, 15.473], [9.797, 4.615, 23.302], [2.026, 8.102, 23.501], [7.27, 4.62, 23.507], [2.022, 4.603, 23.496], [0.35, 4.158, 18.983], [9.756, 2.863, 25.258], [5.801, 8.111, 24.9], [3.138, 2.855, 23.788], [2.507, 0.833, 16.725], [9.847, 0.533, 17.069], [4.139, 1.073, 16.427], [2.327, 6.482, 17.536], [6.11, 8.452, 16.649], [3.2, 4.623, 19.525], [0.295, 1.576, 19.397], [0.264, 8.124, 17.254], [5.851, 5.047, 15.366], [8.566, 2.828, 21.605], [6.265, 6.786, 15.333], [7.184, 10.004, 19.802], [4.683, 4.926, 16.707], [4.404, 7.718, 16.947], [6.884, 8.112, 20.365], [10.336, 3.159, 15.741], [3.288, 2.948, 21.6], [5.376, 4.047, 13.825], [3.612, 6.821, 14.634], [3.899, 7.876, 19.585], [0.647, 2.954, 21.434], [6.361, 6.749, 18.267], [9.621, 9.286, 16.596], [0.361, 5.219, 15.271], [2.616, 7.521, 15.805], [7.249, 6.256, 19.8], [2.986, 1.087, 19.942], [0.964, 6.966, 15.006], [9.996, 9.302, 14.964], [6.262, 9.507, 18.192], [6.063, 6.167, 21.324], [1.938, 4.622, 15.37]]}, "run_times": ["melt and quench of 2 cells with the learned potential PET-MAD, 64 runs (176 atoms): 2,245 to 7,920 s each on 4 vCPUs (AMD EPYC, Intel Xeon).", "r²SCAN relaxation, 128 runs (176 atoms): 134 to 1,519 s each on 16 vCPUs (AMD EPYC, Intel Xeon).", "HSE06 single point, 4 runs (176 atoms): 613 to 1,022 s each on 16 vCPUs (AMD EPYC, Intel Xeon)."]}